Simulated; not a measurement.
{"formula": "HfZn3", "space_group": "Cmcm", "property": "optical response and colour of a metal", "method": {"name": "r²SCAN", "program": "dft", "known_error": "In our tests on 21 metals, its reflectance near 633 nm missed the measured one by 4 percentage points in the median, but by 19 to 28 in copper, TiN and AuAl₂, and in an earlier test by 38 in VN."}, "notes": ["The spectrum is that of independent particles, without local fields or spin–orbit coupling. The free electrons' damping isn't calculated, but taken as 0.1 eV. The transitions between bands are smeared by 0.1 eV, and their lifetimes, which would smooth peaks and dips, are left out.", "A reflectance is a flat surface's at normal incidence, and the colour is that of its mirror reflection in daylight. They and ε are means over polarisations. The film is free-standing and has that mean ε, and the sunlight is AM1.5G. The sphere is far smaller than the wavelength, and a value for a range is a mean over photon energy.", "The lowest plasmon is taken as the first energy at which ε₁ rises through zero with an ε₂ under 2, or under 5 if that zero is sharp. The strongest peak of energy loss can lie far higher. Over 8 eV ε₁ often grazes zero, so the plasmon can be many eV wide, and another zero could have counted. Its energy hasn't been tested against measurement."], "values": {"unscreened_plasma_energy_of_free_electrons_eV": 4.75, "least_unscreened_plasma_energy_over_polarisations_eV": 3.97, "polarisation_of_plasmon_and_onset": "along b", "lowest_plasmon_eV": 14.34, "interband_onset_eV": null, "reflectance_percent": {"450 nm": 50, "550 nm": 54, "633 nm": 56, "650 nm": 56}, "permittivity_at_633_nm": {"ε1": -0.47, "ε2": 21}, "interband_ε2": {"0.5 eV": 39, "0.75 eV": 28, "1 eV": 26, "1.25 eV": 28, "1.5 eV": 24, "2 eV": 21, "3 eV": 14, "5 eV": 12}, "plasmonic_quality_−ε1/ε2_at_633_nm": 0.02, "colour_CIELAB": {"L*": 79, "a*": 0, "b*": 4, "C*": 4}, "sunlight_absorbed_by_an_opaque_piece_percent": 43, "daylight_through_a_10_nm_film_percent": 24, "width_of_hyperbolic_range_eV": 0.0, "absorption_of_a_small_sphere_in_water_um2_per_um3": {"400 to 700 nm": 15, "700 to 1350 nm": 5.4}, "mean_interband_ε2_from_800_to_2500_nm": 28}, "structure": {"cell": {"a": 6.081, "b": 9.642, "c": 4.284}, "sites": [["Hf", "4c", 0, 0.1423, 0.25], ["Zn", "4c", 0, 0.6718, 0.25], ["Zn", "8g", 0.2147, 0.4108, 0.25]], "relaxed_in": "r²SCAN", "starting_structure": "a calculated one from the Open Quantum Materials Database"}, "ground_state": {"method": "r²SCAN", "program": "dft", "energy_above_hull_meV_per_atom": 5, "magnetic_order": "none"}, "notes_on_the_results": {"notes": ["The free electrons' plasma energy is 4.75 eV (4.0 along a, 5.5 along b and 4.7 along c). The plasmon is given for light polarised along b, where the crystal conducts best. That polarisation's ε₁ first rises through zero at 3.65 eV, but with an ε₂ of 10 that is too damped to count as a plasmon. The lowest zero that is sharp, or has little loss, is the plasmon at 14.34 eV.", "Up to 8 eV, the mean ε₂ of the transitions between bands has a local peak of 12 at 5.0 eV. For light polarised along b, the ε₂ of the transitions between bands is already over 1 at 0.3 eV, the lowest energy that is looked at, so no onset is given. A clear window, in which it stays under 1 just above the plasmon, is looked for only where the plasmon lies under 5 eV.", "At 633 nm, by axis, ε is −3.4 + 26i along a, −6.7 + 20i along b and 8.6 + 18i along c. Depending on the polarisation, it reflects 60% along a, 61% along b and 47% along c, a contrast of 14 points.", "The absorption of a small sphere of it in water has no strong, clear peak between 0.5 and 5 eV, but rises to 43 μm² per μm³ by 5 eV. The sphere's plasmon needs ε₁ near −3.5 and a small ε₂.", "From 0.95 eV to 3.42 eV, ε₁ is negative for one polarisation and positive for another, and that is the widest of several such stretches. But to count as hyperbolic it has to be larger in size than ε₂ in both, and no such range is 0.05 eV wide. Within that stretch it comes nearest at 2.40 eV, where ε is −3.7 + 17i along a, −5.4 + 14i along b and 9.2 + 20i along c."]}, "run_times": {"this_property": ["r²SCAN single point with independent-particle optics (8 atoms, 480 k-points, 240-point k-mesh for the optics, 113 bands, k·p interpolation between the k-points): 73 s on 4 vCPUs (AMD EPYC)."]}}